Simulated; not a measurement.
{"formula": "NbCoIrGa", "space_group": "I-4m2", "property": "Mössbauer parameters", "of": {"nucleus": "193Ir"}, "method": {"name": "r²SCAN", "program": "dft", "known_error": "These runs use's own PAW data, which differ from the ground state's."}, "notes": ["Spin–orbit coupling is left out, which can move the gradients at and beside Ir. In our tests it moved some heavy elements' by next to nothing, and Bi's in Bi₂Se₃ by over half.", "The remaining notes are on the crystal's structure and ground state.", "r²SCAN puts the magnetic metals Cr, Fe and Co too low in energy beside many of their compounds, so one that has been made can seem unstable, most of all where that element is among its competing phases."], "structure": {"cell": {"a": 3.934, "c": 7.225}, "sites": [["Nb", "2a", 0, 0, 0], ["Co", "2c", 0, 0.5, 0.25], ["Ir", "2d", 0, 0.5, 0.75], ["Ga", "2b", 0, 0, 0.5]], "relaxed_in": "r²SCAN", "starting_structure": "a calculated one from the Alexandria database"}, "values": {"sites": {"Ir": {"isomer_shift_mm_per_s": 0.69, "quadrupole_splitting_mm_per_s": -0.61, "Vzz_1e21_V_per_m2": -3.96, "asymmetry": 0, "Vzz_axis": "along c"}}}, "ground_state": {"method": "r²SCAN", "program": "dft", "energy_above_hull_meV_per_atom": 80, "magnetic_order": "none"}, "notes_on_the_results": {"notes": ["The parameters are for atoms at rest. Velocities are for the γ ray of 73 keV. The splitting has the sign of eQVzz, for the ground level's tabulated quadrupole moment Q of +751 mb (Stone, IAEA, INDC(NDS)-0833, 2021).", "By Löwdin's projections in the DFT code, Ir's d orbitals hold 7.97 electrons, and dxy + dx²−y² − (dxz + dyz)/2 − dz² is −0.03, with z along the axis of Vzz. These counts move charge from anions to cations, so they compare only between sites with like neighbours, and to about 0.03 electron. A positive imbalance makes Vzz more positive, but uneven p orbitals, which aren't counted, often outweigh it.", "The isomer shift is against Ir metal, from the density at the nucleus by a straight line that is fitted to the measured shifts of 7 sites. So few sites make the known error itself unsure, and five of them are complex ions, which we calculated in salts of our own choice."]}, "run_times": {"this_property": ["r²SCAN single point with electric field gradients (4 atoms, 18,000 k-points): 72 s on 4 vCPUs (Intel Xeon).", "r²SCAN single point with electric field gradients on a coarser k-mesh as a check (4 atoms, 7,776 k-points): 73 s on 4 vCPUs (Intel Xeon).", "r²SCAN single point (4 atoms, 3,888 k-points): 44 s on 4 vCPUs (AMD EPYC).", "Together these used 13 vCPU-minutes."]}}